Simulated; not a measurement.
{"formula": "EuF3", "space_group": "Pnma", "property": "relaxed structure and ground state", "method": {"name": "vdW-DF2", "program": "VASP 6.6.1", "in_general": "The crystal is relaxed with density functional theory in VASP, a plane-wave PAW code, using vdW-DF2, a nonlocal van der Waals functional, with spin. DFT starts from a learned potential's guess (PET-MAD or PET-OMat) where that lies near the starting structure, and from the starting structure too where the guess goes far. A few collinear magnetic orders are tried wherever a moment survives, and the relaxation keeps the starting symmetry unless such an order lowers it. All this is at 0 K, for perfectly ordered crystals, without zero-point energy, spin–orbit coupling or a Hubbard U. VASP gives the energies, forces and stresses, and our own optimiser moves the atoms and the cell, with the stress corrected for the finite cutoff."}, "notes": ["Eu's 4f electrons are in the valence. Functionals often place such levels poorly, and we haven't tested vdW-DF2 on them."], "caution": "Some of these results are doubtful; see the notes after them.", "values": {"volume_Å3_per_atom": 13.73, "density_g_per_cm3": 6.32, "formation_energy_eV_per_atom": -3.96, "band_gap_eV": 0.13, "least_direct_gap_eV": 0.15, "magnetic_order": "ferromagnetic", "net_spin_moment_μB_per_formula_unit": 6.0, "largest_atomic_spin_moment_μB": 5.93}, "structure": {"cell": {"a": 6.78, "b": 7.198, "c": 4.502}, "sites": [["Eu", "4c", 0.134, 0.25, 0.0604], ["F", "4c", 0.4818, 0.25, 0.9229], ["F", "8d", 0.1647, 0.5649, 0.8907]], "relaxed_in": "vdW-DF2", "starting_structure": "a measured one from the Crystallography Open Database", "before_relaxation": {"space_group": "Pnma", "cell": {"a": 6.616, "b": 7.013, "c": 4.392}, "sites": [["Eu", "4c", 0.135, 0.25, 0.063], ["F", "4c", 0.478, 0.25, 0.924], ["F", "8d", 0.171, 0.565, 0.893]]}}, "measured": ["Measured at an unlisted temperature: a = 6.616 Å, b = 7.013 Å and c = 4.392 Å (Journal of Alloys and Compounds 347, 1, 2002; COD 1532444). The relaxed volume is 7.8% larger. In the measured cell, the relaxed fractional coordinates put every atom within 0.05 Å of its measured place."], "notes_on_the_results": {"notes": ["Relaxed EuF₃: space group Pnma, 16 atoms in the primitive cell, 13.73 Å³ per atom, 6.32 g/cm³", "Neighbours: Eu has 9 F at 2.40 to 2.54 Å. F1 has 3 Eu (1 at 2.41, 1 at 2.44 and 1 at 2.54 Å). F2 has 3 Eu (1 at 2.40, 1 at 2.42 and 1 at 2.43 Å). The shortest Eu–Eu distance is 3.80 Å.", "Formation energy: −3.960 eV per atom, from bcc Eu (space group Im-3m, antiferromagnetic in vdW-DF2) and F₂ molecules.", "A moment of about 6 μB marks Eu as trivalent, or nearly so. The real trivalent ion has no moment in its ground state, since its orbital moment, which is left out here, cancels its spin. Functionals also tend to put its one empty majority-spin 4f level too low, which can make a gap far too narrow.", "Magnetism: ferromagnetic, with a net moment of 6.00 μB per formula unit (μ₀M = 1.273 T). The moments within atomic spheres, whose radii are about 0.4 of each atom's shortest bond and so grow with it, are Eu 5.93 μB.", "This is the lowest state found from 13 collinear starts. On the structure to which parallel spins first relaxed, rougher runs with fewer k-points give the states these energies in meV per Eu, by the share of Eu–Eu pairs that are opposed: none at 3.80 Å, half at 4.07 Å, all at 4.48 Å and half at 4.53 Å, −26; half at 3.80 Å, half at 4.07 Å, all at 4.48 Å and half at 4.53 Å, −25; half at 3.80 Å, half at 4.07 Å, none at 4.48 Å and half at 4.53 Å, −24; all at 3.80 Å, half at 4.07 Å, all at 4.48 Å and half at 4.53 Å, −24; parallel, 0. With each relaxed and with the full k-points, the best other state (all at 3.80 Å, all at 4.07 Å, none at 4.48 Å and none at 4.53 Å) lies 3.3 meV per Eu higher. The list leaves out further states, from −23 up.", "Parallel spins gain 36 meV per Eu by a distortion that changes the crystal's symmetry, to which an opposed order led, and the comparison allows for that. Much of that gain may come from another filling of the f orbitals, and not from the atoms' moves.", "That distortion strains the crystal by up to 0.4% and shifts atoms by up to 0.03 Å, which is averaged out in the structure above. Before that averaging, Eu has 9 F at 2.38 to 2.55 Å.", "The list is from before parallel spins gained 36 meV per Eu, so its differences hold much of that gain, and aren't couplings of the spins.", "Band gap (vdW-DF2): 0.13 eV, indirect, from the zone-boundary point k = (0, 0.5, 0.5) to Γ. Both edges belong to the majority spin. The least direct gap within one spin is 0.15 eV, at the zone-boundary point k = (0, 0.5, 0.5). Here k is in the reciprocal axes of the conventional cell."], "on_the_method": {"caveats": ["A moment of about 6 μB marks Eu as trivalent, or nearly so. The real trivalent ion has no moment in its ground state, since its orbital moment, which is left out here, cancels its spin. Functionals also tend to put its one empty majority-spin 4f level too low, which can make a gap far too narrow."]}}, "run_times": {"this_calculation": ["VASP, vdW-DF2 single point, 24 runs (spin-polarised): from 2.1 min (16 atoms, 24 k-points, light settings) to 3.4 h (32 atoms, 32 k-points, light settings) on 32 vCPUs, summing to 14 h.", "The learned potential PET-OMat, finite-difference Hessian to precondition DFT's relaxation, 7 runs: from 10 s (16 atoms) to 20 s (32 atoms) on 4 vCPUs, summing to 1.7 min.", "VASP, vdW-DF2 relaxation, 7 runs (spin-polarised): from 11 min (16 atoms, 90 k-points, 3 steps) to 4.4 h (32 atoms, 48 k-points, 3 steps) on 32 vCPUs, summing to 8.0 h.", "VASP, vdW-DF2 single point with band energies (16 atoms, 90 k-points, bands at 211 k-points, spin-polarised): 16 min on 32 vCPUs (Intel Xeon).", "Together these used 724 vCPU-hours."]}}